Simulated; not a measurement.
{"conductor": "WC (WC type)", "space_group": "P-6m2 (187)", "shape": "a free-standing wire along [0001]", "atoms_in_the_bare_cut's_repeat": "W12C12", "nominal_diameter_nm_at_r²SCAN's_lattice": 1.06, "series": ["The wires of WC (WC type) along [0001]"], "about": "The ballistic conductance counts the channels that are open along the current, with the atoms at rest. It's the most that this perfect periodic structure could pass, with ideal contacts, and isn't a resistivity: a real line conducts far less once it's longer than a mean free path, and roughness can scatter its surface's states most.", "method": "Plane-wave PAW DFT in VASP, in r²SCAN, PBEsol, RPBE and PBEsol+SOC, at 450 eV, with the datasets C and W_sv, about 11 Å of vacuum and no dipole correction. The structure is r²SCAN's, and in PBEsol and RPBE it's scaled evenly to that method's own bulk volume, without being relaxed again. PBEsol+SOC adds spin–orbit coupling to PBEsol's converged potential, without further self-consistency. The self-consistent run, which gives the work function, has a Gaussian smearing of 0.06 eV, and k-points that span 60 Å or more. In its fixed potential we took the bands and their slopes at 72 k-points in r²SCAN, on a mesh that is 3 times as fine near the Fermi level. Our own script then continued each level linearly across its cell of that mesh, found the chemical potential at 300 K, and averaged the number of open channels over the electrons' energies. The bulk's values are calculated likewise, along the same direction. The nominal diameter and cross-section are those of a cylinder that holds the conductor's atoms at the bulk's mean volume for an atom. The excess energy is at 0 K, over as much of the bulk crystal as its atoms make. 1 fΩ m² is 10⁻¹⁵ Ω m², and one quantum is 77.5 µS.", "structure_found_by": "Of the round cuts of about this diameter through the crystal, we took the one that breaks the fewest bonds for its girth and keeps near the formula, by a count of bonds and not by DFT. It keeps r²SCAN's bulk lattice along its axis, in the shortest repeat. PBEsol relaxed all its atoms, both as cut and from a shaken start with no symmetry. The shaken one ended no lower, to within 8 meV, so r²SCAN then relaxed the other. Longer repeats and other packings weren't searched, so it needn't be the lowest form, and a real wire might reconstruct or break up. r²SCAN's relaxation has 0.1 eV of smearing, and k-points that span 40 Å or more. With those it also tried a start with parallel moments and one with mixed signs. The cell is 0.034 eV lower with moments, so it was relaxed again with them, and the other methods start from those. Each method's final run also started from larger moments, whose state is taken, with no further relaxation, if it's over 3 meV lower. r²SCAN was also searched again with its final run's settings, from parallel and mixed moments, and the lowest settled state is taken if it's over 3 meV lower, in that method alone and with no further relaxation. Another magnetic order may be lower still.", "tests": "Our sums gave free electrons' exact conductance within 1% in one, two and three dimensions, but they can miscount at a node or a small gap, usually upwards, unless the mesh there is very fine. Several metals' bulk conductances are within about 1% of those that a second code, our DFT code, gave by another method, and CoSi's and CuAl2's within 3%. A finer mesh moved most tested bulks' by at most about 1%. In six wires, of Cu, Ru, Mo, NiAl, CoSi and NbAs, a cutoff of 600 eV, 5 Å more vacuum or denser k-points in the self-consistent run moved r²SCAN's conductance by at most 1.3%, its excess energy by 0.2% and its work function by 0.09 eV (2%). Two other settings matter more. ", "lab_check": "The conductance hasn't been checked against measurements. The work functions missed our check, on 24 clean faces of ten elements, in films of 1.5 nm or more, against Derry, Kern and Worth's recommended values (as arXiv:1902.07811 quotes them). On average r²SCAN's were 0.28 eV (5.9%) off, PBEsol's 0.20 eV (4.2%) and RPBE's 0.41 eV (8.7%), mostly too low, where our mark was 5%. Their changes between faces were 38 to 43% off, against a mark of 35%, though about 89% had the right sign.", "doubts": ["Some of these results are doubtful; see the notes after them."], "results": {"r²SCAN": {"ballistic_conductance_along": {"[0001]": {"in_quanta_of_2e2_over_h": 8.07, "per_area_of_the_cross_section_per_fOhm_m2": 0.707, "the_bulk's_per_fOhm_m2": 0.221, "over_the_bulk's": 3.19, "quanta_with_the_chemical_potential_shifted_by_eV": {"-0.2": 4.24, "-0.1": 4.57, "+0.1": 8.75, "+0.2": 8.83}, "percent_in_the_up_spin": 51, "conductivity_over_the_bulk's_if_all_states_had_one_lifetime": 1.9}}, "the_bulk's_density_of_states": 0.135, "work_function_eV": 4.94, "excess_energy_eV_per_atom": 0.887, "excess_energy_per_nominal_surface_J_m2": 3.6}, "PBEsol": {"lengths_scaled_by": 0.9952, "ballistic_conductance_along": {"[0001]": {"in_quanta_of_2e2_over_h": 10.2, "per_area_of_the_cross_section_per_fOhm_m2": 0.906, "the_bulk's_per_fOhm_m2": 0.245, "over_the_bulk's": 3.69, "quanta_with_the_chemical_potential_shifted_by_eV": {"-0.2": 10.3, "-0.1": 8.51, "+0.1": 9.99, "+0.2": 9.85}, "conductivity_over_the_bulk's_if_all_states_had_one_lifetime": 2.6}}, "density_of_states_at_the_chemical_potential_per_eV_and_atom_of_the_conductor": 0.656, "the_bulk's_density_of_states": 0.15, "work_function_eV": 5.13, "excess_energy_eV_per_atom": 0.918, "excess_energy_per_nominal_surface_J_m2": 3.76, "moments_in_the_atoms'_spheres_muB": "none"}, "RPBE": {"lengths_scaled_by": 1.0065, "ballistic_conductance_along": {"[0001]": {"in_quanta_of_2e2_over_h": 8.63, "per_area_of_the_cross_section_per_fOhm_m2": 0.747, "the_bulk's_per_fOhm_m2": 0.229, "over_the_bulk's": 3.26, "quanta_with_the_chemical_potential_shifted_by_eV": {"-0.2": 8.38, "-0.1": 6.39, "+0.1": 9.7, "+0.2": 9.35}, "percent_in_the_up_spin": 50, "conductivity_over_the_bulk's_if_all_states_had_one_lifetime": 2.26}}, "density_of_states_at_the_chemical_potential_per_eV_and_atom_of_the_conductor": 0.642, "the_bulk's_density_of_states": 0.151, "work_function_eV": 4.88, "excess_energy_eV_per_atom": 0.78, "excess_energy_per_nominal_surface_J_m2": 3.13, "moments_in_the_atoms'_spheres_muB": {"least": -0.09, "most": 0.09, "sum": 0.0}}, "PBEsol+SOC": {"lengths_scaled_by": 0.9952, "ballistic_conductance_along": {"[0001]": {"in_quanta_of_2e2_over_h": 9.85, "per_area_of_the_cross_section_per_fOhm_m2": 0.872, "the_bulk's_per_fOhm_m2": 0.239, "over_the_bulk's": 3.65, "quanta_with_the_chemical_potential_shifted_by_eV": {"-0.2": 9.13, "-0.1": 8.72, "+0.1": 9.98, "+0.2": 9.5}, "conductivity_over_the_bulk's_if_all_states_had_one_lifetime": 2.54}}, "density_of_states_at_the_chemical_potential_per_eV_and_atom_of_the_conductor": 0.619, "the_bulk's_density_of_states": 0.156}}, "agreement_on_the_conductance_per_area": {"[0001]": {"range_across_methods_as_percent_of_their_mean": 25, "it_is": "above the bulk's in every method"}}, "inside_the_wire": {"about": "In r²SCAN. The shares of the conductance along [0001] weigh each state by its projections on the atoms' spheres, which favour d orbitals.", "a_bond_joins_atoms_of_the_ideal_cut_within_A": 2.64, "percent_of_the_bulk's_bonds_lost": 17, "mean_change_in_a_bond's_length_percent": -2.1, "widest_distance_across_between_nuclei_A": 8.6, "percent_of_atoms_that_lost_a_bond": 50, "percent_of_the_conductance_on_those": 67}, "structure_in_r²SCAN": {"repeat_A": [[2.8405, 0.0, 0.0]], "currents'_directions": {"[0001]": [1.0, 0.0, 0.0]}, "atoms_A": [["W", 0.0, 4.975, 6.928], ["C", 1.42, 3.527, 7.781], ["W", 0.0, 3.513, 9.462], ["C", 1.42, 6.423, 7.781], ["C", 1.42, 4.975, 10.289], ["W", 0.0, 6.437, 9.462], ["W", 0.0, 2.063, 6.936], ["C", 1.42, 4.975, 5.196], ["C", 1.42, 2.012, 10.327], ["W", 0.0, 7.887, 6.936], ["W", 0.0, 3.491, 4.533], ["C", 1.42, 2.256, 5.326], ["W", 0.0, 6.459, 4.532], ["C", 1.42, 0.766, 7.908], ["W", 0.0, 4.975, 11.979], ["C", 1.42, 7.938, 10.327], ["W", 0.0, 0.696, 9.374], ["C", 1.42, 7.694, 5.326], ["W", 0.0, 2.18, 11.945], ["C", 1.42, 9.184, 7.908], ["C", 1.42, 3.484, 12.617], ["W", 0.0, 9.254, 9.374], ["C", 1.42, 6.466, 12.617], ["W", 0.0, 7.769, 11.945]], "their_moments_muB": [0.0, 0.0, 0.0, 0.0, 0.0, 0.0, 0.0, 0.0]}, "notes_on_the_results": {"doubts": ["It has moments in r²SCAN, unlike the bulk in these runs. r²SCAN tends to overestimate a metal's moments, so they may be too large or spurious.", "The methods differ by over half on the largest moment, which is part of their spread."]}, "run_times": ["r²SCAN relaxation of a bulk crystal, in VASP, 2 runs (2 atoms): 16 to 41 s each on 16 vCPUs (AMD EPYC, Intel Xeon).", "r²SCAN bands of a bulk crystal, in VASP (2 atoms): 1,062 s on 16 vCPUs (AMD EPYC).", "PBEsol relaxation of a bulk crystal, in VASP, 2 runs (2 atoms): 11 to 50 s each on 16 vCPUs (AMD EPYC, Intel Xeon).", "PBEsol bands of a bulk crystal, in VASP (2 atoms): 257 s on 16 vCPUs (AMD EPYC).", "RPBE relaxation of a bulk crystal, in VASP, 2 runs (2 atoms): 10 to 38 s each on 16 vCPUs (AMD EPYC, Intel Xeon).", "RPBE bands of a bulk crystal, in VASP (2 atoms): 310 s on 16 vCPUs (AMD EPYC).", "PBEsol bands with spin–orbit coupling of a bulk crystal, in VASP (2 atoms): 1,563 s on 16 vCPUs (AMD EPYC).", "PBEsol relaxation of a wire, in VASP, 2 runs (24 atoms): 193 to 467 s each on 32 vCPUs (Intel Xeon).", "r²SCAN relaxation of a wire, in VASP, 2 runs (24 atoms): 371 to 740 s each on 32 vCPUs (AMD EPYC).", "r²SCAN single point of a wire, in VASP, 5 runs (24 atoms): 412 to 2,683 s each on 32 vCPUs (AMD EPYC, Intel Xeon).", "r²SCAN bands of a wire, in VASP (24 atoms): 2,493 s on 32 vCPUs (AMD EPYC).", "r²SCAN single point of a bulk crystal, in VASP (2 atoms): 24 s on 16 vCPUs (Intel Xeon).", "PBEsol bands of a wire, in VASP (24 atoms): 1,805 s on 32 vCPUs (AMD EPYC).", "PBEsol single point of a wire, in VASP (24 atoms): 208 s on 32 vCPUs (Intel Xeon).", "PBEsol single point of a bulk crystal, in VASP (2 atoms): 12 s on 16 vCPUs (Intel Xeon).", "RPBE bands of a wire, in VASP (24 atoms): 1,695 s on 32 vCPUs (AMD EPYC).", "RPBE single point of a wire, in VASP (24 atoms): 342 s on 32 vCPUs (AMD EPYC).", "RPBE single point of a bulk crystal, in VASP (2 atoms): 14 s on 16 vCPUs (AMD EPYC).", "PBEsol bands with spin–orbit coupling of a wire, in VASP (24 atoms): 2,747 s on 32 vCPUs (Intel Xeon)."]}